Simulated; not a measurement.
{"formula": "RbV3O6(SeO3)2", "space_group": "P6_3", "property": "spin–orbit splittings at the band edges", "method": {"name": "r²SCAN with spin–orbit coupling", "program": "dft", "known_error": "In our tests on 11 semiconductors with no atom heavier than tellurium, r²SCAN's split-off energies were typically 5% under the measured ones (in Carrier and Wei, arXiv:cond-mat/0403409), while its gaps are usually too narrow, and its spin splittings have had only one test against measurement (Sakano et al., arXiv:1205.3005)."}, "notes": ["The bands, and so the gap, were made self-consistent with spin–orbit coupling, with no atom moved.", "The remaining notes are on the crystal's structure and ground state.", "In a chromate or an alkali metal's vanadate, the gap in r²SCAN can be too wide, as four were by 15 to 23% in our tests."], "values": {"r²SCAN_gap_without_the_coupling_eV": 2.83, "r²SCAN_gap_with_the_coupling_eV": 2.81, "valence_top_at": "H", "conduction_bottom_at": "A", "valence_spin_splitting_meV": 0, "conduction_spin_splitting_meV": 0, "conduction_spin_splitting_coefficient_α_eV_Å": "under 0.05"}, "structure": {"cell": {"a": 7.095, "c": 11.555}, "sites": [["Rb", "2b", "1/3", "2/3", 0.0123], ["V", "6c", 0.122, 0.3334, 0.6868], ["Se", "2a", 0, 0, 0.4075], ["Se", "2b", "1/3", "2/3", 0.4622], ["O", "6c", 0.0811, 0.5386, 0.7129], ["O", "6c", 0.1183, 0.8668, 0.8434], ["O", "6c", 0.1228, 0.8705, 0.1547], ["O", "6c", 0.199, 0.7832, 0.525]], "relaxed_in": "r²SCAN", "starting_structure": "a measured one from the Crystallography Open Database"}, "ground_state": {"method": "r²SCAN", "program": "dft", "energy_above_hull_meV_per_atom": 0, "magnetic_order": "none"}, "notes_on_the_results": {"notes": ["Without the coupling, neither edge is a threefold level that lies clear of the other bands, so no split-off energy is given.", "Spins at the valence edge: the band's two branches lie within 1 meV of each other. The edge is a valley away from the k-points at which time reversal makes them meet, so it has no linear coefficient.", "Spins at the conduction edge: the band's two branches lie within 1 meV of each other. Near A they have no splitting that is linear in k, or one with a coefficient under 0.05 eV Å."]}, "run_times": {"this_property": ["r²SCAN+SOC single point with band energies (36 atoms, 32 k-points, with a search for the band edges over many further k-points): 2.0 min on 16 vCPUs (AMD EPYC)."]}}